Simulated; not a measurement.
{"formula": "Ba5OS4", "space_group": "I4", "property": "band gap", "method": {"name": "HSE06, without phonons or spin–orbit coupling, but for the values that name the coupling", "program": "dft", "known_error": "In our tests on 150 semiconductors to which it gave 1 to 4 eV, HSE06 missed the measured gap by 0.3 eV on average, and was up to about 1 eV too narrow in ionic ones."}, "notes": ["Coordinates of k are in the reciprocal axes of the conventional cell."], "structure": {"cell": {"a": 9.801, "c": 6.342}, "sites": [["Ba", "2a", 0, 0, 0], ["Ba", "8c", 0.0901, 0.2789, 0.4544], ["O", "2a", 0, 0, 0.4013], ["S", "8c", 0.0945, 0.3002, 0.9507]], "relaxed_in": "r²SCAN+rVV10", "starting_structure": "a calculated one from the Alexandria database"}, "values": {"band_gap_eV": 3.23, "gap_type": "indirect", "valence_top_at": "Γ", "conduction_bottom_at": "zone-boundary point k = (1, 0, 0)", "least_direct_gap_eV": 3.31, "least_direct_gap_at": "zone-boundary point k = (1, 0, 0)", "band_gap_with_spin_orbit_eV": 3.19}, "ground_state": {"method": "r²SCAN+rVV10", "program": "dft", "energy_above_hull_meV_per_atom": 62, "band_gap_eV": 2.59, "magnetic_order": "none"}, "notes_on_the_results": {"notes": ["The gap with spin–orbit coupling is HSE06's, less the 0.04 eV that the coupling takes from the gap in r²SCAN on this structure."]}, "run_times": {"this_property": ["HSE06 single point with band energies (10 atoms, 45 k-points, bands at 6 k-points): 34 s on 16 vCPUs (AMD EPYC).", "r²SCAN single point, 2 runs (10 atoms): 11 s (32 k-points) and 19 s (160 k-points) on 4 vCPUs (AMD EPYC).", "r²SCAN single point with band energies, 3 runs (10 atoms, 32 k-points): from 12 s (bands at 10 k-points) to 28 s (bands at 45 k-points) on 4 vCPUs (AMD EPYC), summing to 54 s.", "r²SCAN+SOC single point with band energies (10 atoms, 32 k-points, with a search for the band edges over many further k-points): 31 s on 16 vCPUs (AMD EPYC).", "Together these used 23 vCPU-minutes.", "Of these, the runs added for a study of the band edges with spin–orbit coupling (methods run: r²SCAN, r²SCAN+SOC) used 14 vCPU-minutes.", "A calculation may also rest on runs that weren't added for it."]}}